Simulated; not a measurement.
{"formula": "Rb2CaBe2Se4", "space_group": "C2/m", "property": "relaxed structure and formation energy", "method": {"name": "r²SCAN+rVV10", "program": "dft"}, "notes": ["A learned potential took the relaxation's first steps, and DFT finished it. No distortion of lower symmetry was looked for, except any that an order of spins or orbitals brings, so the crystal may be unstable against one.", "The hull is built from a list of measured and predicted phases of these elements, in the same method. Most of those were relaxed by a learned potential and then loosely by DFT, which in a few left the potential's cell as it was.", "A label such as Se1 counts that element's sites, in the structure's order.", "The formation energy is relative to bcc Rb, fcc Ca, hcp Be and trigonal Se.", "Our list of phases has no other structure of this formula, so none was compared.", "The gap in r²SCAN+rVV10 is typically 20 to 30% too narrow, by our tests."], "values": {"formation_energy_eV_per_atom": -1.39, "energy_above_hull_meV_per_atom": 35, "cohesive_energy_eV_per_atom": 3.89, "band_gap_eV": 2.83, "gap_is_direct": false, "least_direct_gap_eV": 2.9, "density_g_per_cm3": 3.97, "volume_Å3_per_atom": 25.34, "magnetic_order": "none", "dimensions_of_bonding": 3, "is_polar": false, "nearest_neighbours_Å": {"Be–Se": 2.18, "Ca–Se": 2.86, "Rb–Se": 3.38}, "neighbours": {"Rb": "7 Se at 3.38 to 3.70 Å", "Ca": "6 Se (4 at 2.86 and 2 at 2.99 Å) [CaSe₆ octahedron, angles 81 to 99°]", "Be": "4 Se (1 at 2.18, 1 at 2.29 and 2 at 2.40 Å) [BeSe₄ tetrahedron, angles 102 to 115°]", "Se1": "3 Be (1 at 2.29 and 2 at 2.40 Å), 1 Ca at 2.99 Å and 3 Rb (2 at 3.50 and 1 at 3.70 Å)", "Se2": "1 Be at 2.18 Å, 2 Ca at 2.86 Å and 4 Rb (2 at 3.38 and 2 at 3.47 Å)"}, "shortest_distances_of_other_pairs_Å": {"Be–Be": 2.96, "Ca–Be": 3.41, "Rb–Rb": 3.8, "Rb–Be": 3.83, "Ca–Ca": 3.96}, "lowest_mixture_of_other_formulas": [{"formula": "Rb2Be3Se4", "space_group": "Ibam", "share_of_atoms": 0.5, "formation_energy_eV_per_atom": -1.13, "structure_is_from": "OQMD"}, {"formula": "Rb2BeSe2", "space_group": "Ibam", "share_of_atoms": 0.278, "formation_energy_eV_per_atom": -1.226, "structure_is_from": "Alexandria"}, {"formula": "CaSe", "space_group": "Fm-3m", "share_of_atoms": 0.222, "formation_energy_eV_per_atom": -2.337, "structure_is_from": "the Materials Project"}], "energy_above_that_mixture_meV_per_atom": 35}, "structure": {"cell": {"a": 15.325, "b": 3.958, "c": 8.004, "beta": 110.07}, "sites": [["Rb", "4i", 0.1291, 0, 0.5362], ["Ca", "2a", 0, 0, 0], ["Be", "4i", 0.3256, 0, 0.0322], ["Se", "4i", 0.2076, 0, 0.1472], ["Se", "4i", 0.4655, 0, 0.2285]], "relaxed_in": "r²SCAN+rVV10", "before_relaxation": {"source": "a calculated one from the Alexandria database", "space_group": "C2/m", "cell": {"a": 15.58, "b": 4, "c": 8.159, "beta": 110.32}, "sites": [["Rb", "4i", 0.1282, 0, 0.54], ["Ca", "2a", 0, 0, 0], ["Be", "4i", 0.3252, 0, 0.0315], ["Se", "4i", 0.2081, 0, 0.1437], ["Se", "4i", 0.4648, 0, 0.2252]]}}, "notes_on_the_results": {"notes": ["Through its 6 Se, Ca shares edges with 2 Ca and 4 Be, and corners with 2 Be. Through its 4 Se, Be shares edges with 2 Ca and 2 Be, and corners with 1 Ca and 2 Be (Be–Se–Be 111°). That count leaves out Rb.", "No moments survive from a start with parallel spins.", "The band gap is indirect, from the zone-boundary point k = (1, 0, −0.5) to Γ. The least direct gap lies at Γ. Here k is in the reciprocal axes of the conventional cell."], "on_the_method": {"known_error": "On compounds with a large volume per atom in our tests, it missed measured formation enthalpies by 0.06 eV per atom and volumes by 1.7% on average. Its competing phases and elements may have used any of our builds. Put on one zero, their energies agreed within 0.13 meV per atom in nine of ten, but about one magnetic run in fifty ended in another state."}}, "run_times": {"relaxation_and_ground_state": ["The learned potential PET-MAD, first guess at the structure, which DFT may not use (9 atoms): 11 s on 4 vCPUs (Intel Xeon).", "r²SCAN+rVV10 single point (9 atoms, 48 k-points, spin-polarised): 18 s on 4 vCPUs (Intel Xeon).", "r²SCAN+rVV10 single point (9 atoms, 200 k-points): 9 s on 16 vCPUs (Intel Xeon).", "r²SCAN+rVV10 relaxation (9 atoms, 48 k-points, 5 steps): 9 s on 16 vCPUs (Intel Xeon).", "r²SCAN+rVV10 single point with band energies (9 atoms, 48 k-points, bands at 99 k-points): 11 s on 16 vCPUs (Intel Xeon).", "r²SCAN+rVV10 single point with band energies (9 atoms, 48 k-points, bands at 36 k-points): 19 s on 4 vCPUs (Intel Xeon).", "Together these used 11 vCPU-minutes."]}}